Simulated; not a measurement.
{"formula": "InGaO3", "space_group": "R-3", "property": "infrared spectrum", "method": {"name": "r²SCAN, from the harmonic vibrations at Γ and the Born charges", "program": "dft", "known_error": "In our tests of r²SCAN on 200 measured infrared and Raman lines of 41 crystals, half of the frequencies were within 1.6% and nine in ten within 7%, soft ones worst, but no intensity was compared with a measurement."}, "notes": ["By symmetry, the optical modes are 5Ag + 5Eg, seen in Raman spectra alone; and 4Au + 4Eu, seen in infrared spectra alone.", "Only a few kinds of bond are examined in naming a mode's motion, so it may also stretch others.", "The lines are at their harmonic, transverse frequencies. Stability away from Γ wasn't calculated. Intensities are areas, averaged over directions and for a mole of the formula as it's written. A relative one has the largest as 100, and is null where symmetry forbids the line. Brackets give the direction of the field that is absorbed. Only the main shares of the kinetic energy are given.", "The remaining notes are on the crystal's structure and ground state.", "The gap of an oxide of Zn, Cd, In or tetravalent Sn in r²SCAN is often half the real one."], "structure": {"cell": {"a": 5.226, "c": 14.113}, "sites": [["In", "6c", 0, 0, 0.1382], ["Ga", "6c", 0, 0, 0.3504], ["O", "18f", 0.0223, 0.3797, 0.9216]], "relaxed_in": "r²SCAN", "starting_structure": "a calculated one from the Alexandria database"}, "values": {"infrared_active_lines": 8, "strongest_line_cm-1": 435, "its_intensity_km_per_mol": 1447, "total_intensity_km_per_mol": 3552, "highest_polar_longitudinal_frequency_cm-1": 646, "lines": [{"frequency_cm-1": 137, "symmetry": "Ag", "relative_intensity": null, "raman_active": true, "kinetic_energy": "In 81%, Ga 18%"}, {"frequency_cm-1": 194, "symmetry": "Eu (⊥ c)", "relative_intensity": 0, "raman_active": false, "kinetic_energy": "Ga 51%, In 42%"}, {"frequency_cm-1": 194, "symmetry": "Eg", "relative_intensity": null, "raman_active": true, "kinetic_energy": "In 85%"}, {"frequency_cm-1": 194, "symmetry": "Ag", "relative_intensity": null, "raman_active": true, "kinetic_energy": "Ga 82%, In 17%"}, {"frequency_cm-1": 241, "symmetry": "Au (∥ c)", "relative_intensity": 32, "raman_active": false, "kinetic_energy": "O 55%, In 39%"}, {"frequency_cm-1": 262, "symmetry": "Eg", "relative_intensity": null, "raman_active": true, "kinetic_energy": "Ga 77%"}, {"frequency_cm-1": 298, "symmetry": "Eg", "relative_intensity": null, "raman_active": true, "kinetic_energy": "O 97%"}, {"frequency_cm-1": 307, "symmetry": "Eu (⊥ c)", "relative_intensity": 58, "raman_active": false, "kinetic_energy": "O 87%", "motion": "stretches Ga–O"}, {"frequency_cm-1": 313, "symmetry": "Au (∥ c)", "relative_intensity": 26, "raman_active": false, "kinetic_energy": "Ga 63%, O 27%", "motion": "stretches Ga–O"}, {"frequency_cm-1": 389, "symmetry": "Eg", "relative_intensity": null, "raman_active": true, "kinetic_energy": "O 89%", "motion": "stretches Ga–O"}, {"frequency_cm-1": 421, "symmetry": "Ag", "relative_intensity": null, "raman_active": true, "kinetic_energy": "O 99%"}, {"frequency_cm-1": 435, "symmetry": "Eu (⊥ c)", "relative_intensity": 100, "raman_active": false, "kinetic_energy": "O 89%", "motion": "stretches Ga–O"}, {"frequency_cm-1": 505, "symmetry": "Au (∥ c)", "relative_intensity": 22, "raman_active": false, "kinetic_energy": "O 98%"}, {"frequency_cm-1": 522, "symmetry": "Eu (⊥ c)", "relative_intensity": 6, "raman_active": false, "kinetic_energy": "O 97%"}, {"frequency_cm-1": 529, "symmetry": "Ag", "relative_intensity": null, "raman_active": true, "kinetic_energy": "O 99%", "motion": "stretches Ga–O"}, {"frequency_cm-1": 586, "symmetry": "Au (∥ c)", "relative_intensity": 0, "raman_active": false, "kinetic_energy": "O 100%", "motion": "stretches Ga–O"}, {"frequency_cm-1": 638, "symmetry": "Eg", "relative_intensity": null, "raman_active": true, "kinetic_energy": "O 98%", "motion": "stretches Ga–O"}, {"frequency_cm-1": 660, "symmetry": "Ag", "relative_intensity": null, "raman_active": true, "kinetic_energy": "O 100%", "motion": "stretches Ga–O"}]}, "ground_state": {"method": "r²SCAN", "program": "dft", "energy_above_hull_meV_per_atom": 44, "magnetic_order": "none"}, "notes_on_the_results": {"notes": ["The Born charges, as means over directions and each element's atoms, are 3.34 for In, 3.34 for Ga and −2.23 for O. A line's dipole needn't follow from the mean Born charges, since their principal values run from −2.63 to −1.70 for O.", "The remaining notes are on the crystal's structure and ground state.", "The crystal lies 44 meV per atom above another structure of this formula, a measured one (COD 4031807) in space group P6_3/mmc."]}, "run_times": {"this_property": ["r²SCAN DFPT Γ-point phonons, permittivity and Born charges with their ground state (10 atoms, 5×5×5 k-mesh, further k-points of its own for the field's response): 31 s on 16 vCPUs (AMD EPYC)."]}}